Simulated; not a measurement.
{"step": "CCHCHCCHO* → CHCHCCHO* + C*", "face": "Ir(111)", "about": "Part of a network of reactions for the thermal atomic layer deposition of Ir on itself. The slab was cut from the crystal at rev-vdW-DF2's lattice (a = 3.859 Å), and is 11.1 Å thick, with its lowest 67% of atoms held. In rev-vdW-DF2's tests of this slab with Cl, CO and an adatom, a finer k-mesh than the energies' moved an energy of adsorption by up to 0.02 eV (1.0%), a wider cell (where the site was the same) by 0.05 eV (2.3%), and more held layers by 0.06 eV (2.9%), where the percentages are of those energies' mean size.", "method": "Plane-wave PAW DFT in our DFT code. rev-vdW-DF2 made the structures and vibrations, from starts that learned potentials proposed, and r²SCAN+rVV10, optB88-vdW and RPBE are single points on those structures. optB88-vdW is close kin to rev-vdW-DF2, so their agreement shows little, and RPBE has no dispersion, so it binds large fragments too weakly. A star marks what is adsorbed. Each fragment is alone in its cell on a clean face, where a film that grows is crowded and rough. Energies are electronic, with no zero-point energy unless they say so. The slab is Ir96, with its lowest 64 atoms held, in a cell of 1.03 nm² by 27.5 Å, with a dipole correction. Its k-mesh is 2×2 shifted for structures and 3×3 shifted for energies, which are extrapolated from a Gaussian smearing of 0.2 eV. Each energy had a search for lower electronic states. rev-vdW-DF2's also tested for a magnet, and the other methods have spin only where it found one. Wavenumbers are with the slab held still, so by the reduced mass the stretch of a bond to one of its atoms is too low, by up to about half where that atom is much the lighter. Reactants and products are each at their lowest found, and apart, from runs that aren't among those timed here. Atoms count as bonded within 1.22 times the sum of their covalent radii plus 0.1 Å, and hollows of different stacking aren't told apart.", "search": "The learned potential PET-MAD began 18 scans and 40 guesses with the bonds half made, and refined the lowest, which it also tried at 24 other places. Another learned potential climbed from 32 copies of the lowest tops. DFT tried 4 of the lowest paths, and a lower one may exist. Moves between sites and conformers are taken to be faster than the step. One calculator jumped between all these structures, which is the likely cause of any warning on its trajectory's energy.", "known_errors": ["Against 15 barriers of small molecules on Ru, Rh, Ir and NiAl, derived from measurements (three are those of functionals that match molecular beams, one of them RPBE), the mean absolute error was 0.41 eV (46% of the mean size) in rev-vdW-DF2, 0.50 (55%) in r²SCAN+rVV10, 0.35 (39%) in optB88-vdW and 0.16 (18%) in RPBE. On average rev-vdW-DF2 put the 7 from the gas 0.56 eV (77%) too low, the 5 splittings on the surface 0.29 eV (31%) too low and the 3 recombinations 0.28 eV (22%) too high. In rev-vdW-DF2, 29 differences between them of over 0.2 eV (0.87 on average) were 58% off, and 86% had the right sign. So rev-vdW-DF2 missed our pass mark (0.2 eV and 25%, with differences under 50% off and 85% right in sign). RPBE met it. Trends between faces are barely tested. No measured case had a halogen, a precursor or a large ligand, or was on Mo or a silicide.", "A random 162 steps were searched again on PET-MAD alone, about three times as hard and from another seed. In rev-vdW-DF2 its top was over 0.1 eV lower (about 14% of a typical barrier) in 24, and that much higher in 11. Only 10 of the lower ones were converged saddles that lead to the products, and those were at most 0.5 eV lower.", "As a test of the program alone, VASP made r²SCAN+rVV10 single points on the same structures for 1099 steps of smaller fragments without spin. Its barriers differed from our DFT code's by a mean 0.004 eV (0.6% of their mean size), and by at most 0.03."], "outcome": "The top is a saddle that was converged on DFT's forces, with a negative curvature along its mode. DFT relaxations from its two sides gave the structures before and after it. Those could stop at 0.05 eV/Å, so either may be a shelf and no true minimum.", "top_above_the_reactants_eV": {"rev-vdW-DF2": 1.26, "r²SCAN+rVV10": 1.27, "optB88-vdW": 1.13, "RPBE": 1.14, "range": "0.14 eV, 12% of their mean size (0.14 eV without RPBE)"}, "reaction_energy_eV": {"rev-vdW-DF2": 0.13, "r²SCAN+rVV10": -0.07, "optB88-vdW": 0.17, "RPBE": 0.19, "range": "0.26 eV, 186% of their mean size (0.24 eV without RPBE)", "signs": "differ"}, "rates": {"about": "By transition-state theory, at kT/h over the highest in free energy of the top and the two sides, with no tunnelling, diffusion or count of equivalent paths. Where two fragments meet, a constant is per site, and is to be multiplied by both coverages. The adsorbate's atoms vibrate harmonically on a rigid slab, with imaginary modes and those under 50 cm⁻¹ raised to that, which understates the entropy of what is loosely bound.", "°C": [200, 300, 400], "forward": {"rev-vdW-DF2_zero_point_change_to_the_top_eV": -0.04, "rev-vdW-DF2_prefactor_over_the_top_at_300_°C_per_s": "1.2e+13", "log10_rate_constant_per_s": {"rev-vdW-DF2": [0.0, 2.3, 4.0], "r²SCAN+rVV10": [-0.1, 2.2, 3.9], "optB88-vdW": [1.4, 3.5, 4.9], "RPBE": [1.3, 3.4, 4.9], "range": [1.5, 1.3, 1.0], "range_without_RPBE": [1.5, 1.3, 1.0]}}, "backward": {"rev-vdW-DF2_zero_point_change_to_the_top_eV": 0.0, "rev-vdW-DF2_prefactor_over_the_top_at_300_°C_per_s": "1.1e+13", "log10_rate_constant_per_s": {"rev-vdW-DF2": [0.9, 3.0, 4.6], "r²SCAN+rVV10": [-1.3, 1.2, 3.0], "optB88-vdW": [2.7, 4.5, 5.8], "RPBE": [2.8, 4.6, 5.9], "range": [4.1, 3.4, 2.9], "range_without_RPBE": [4.0, 3.3, 2.8]}}}, "in_rev-vdW-DF2": {"apart": {"CCHCHCCHO*": "C to 3 Ir; C to 1 Ir (×2); C to 2 Ir; O to 1 Ir", "CHCHCCHO*": "C to 2 Ir (×2); C to 1 Ir (×2); O to 1 Ir", "C*": "C to 3 Ir"}, "along_the_path": {"before": {"eV_against_the_top_on_the_structures_mesh": -1.23, "parting_C1–C2_Å": 1.44, "bonded": "C to 3 Ir; C to 1 Ir (×2); O to 1 Ir"}, "top": {"eV_against_the_top_on_the_structures_mesh": 0.0, "parting_C1–C2_Å": 2.26, "bonded": "C to 3 Ir; C to 1 Ir (×2); O to 1 Ir"}, "after": {"eV_against_the_top_on_the_structures_mesh": -0.65, "parting_C1–C2_Å": 3.17, "bonded": "C to 3 Ir; C to 2 Ir; C to 1 Ir; O to 1 Ir"}}, "at_the_top": {"bonds_to_the_slab_Å": {"C1–Ir(s)": [1.92, 1.93, 2.04], "C2–Ir(s)": [2.05], "C6–Ir(s)": [1.99], "O9–Ir(s)": [2.08]}, "own_bonds_Å": {"C2–H3": 1.09, "C2–C4": 1.38, "C4–H5": 1.1, "C4–C6": 1.42, "C6–C7": 1.42, "C7–H8": 1.1, "C7–O9": 1.28}, "bader_charge_e": -0.85, "bader_charges_e": {"C1": -0.43, "C2": -0.14, "H3": 0.06, "C4": 0.01, "H5": 0.03, "C6": -0.14, "C7": 0.73, "H8": 0.06, "O9": -1.02}, "work_function_eV": {"clean": 5.75, "with_it": 4.97}, "d_band_centre_of_the_bonded_atoms_when_clean_eV": -2.13, "largest_move_of_a_slab_atom_Å": 0.19, "wavenumbers_cm-1": "180i 110 171 211 339 346 407 430 458 518 538 560 578 692 719 860 889 1071 1178 1191 1260 1297 1397 1432 2958 2994 3062", "structure_Å": "C1 0.00 0.00 1.15; C2 0.32 1.98 2.19; H3 -0.56 2.07 2.83; C4 1.57 1.98 2.77; H5 1.64 2.08 3.86; C6 2.78 1.84 2.04; C7 4.03 1.80 2.71; H8 4.05 1.82 3.81; O9 5.18 1.74 2.15; Ir(s) -0.03 1.80 0.17; Ir(s) 1.41 -0.70 0.06; Ir(s) -1.46 -0.67 0.08; Ir(s) 2.74 1.74 0.05; Ir(s) 5.43 1.73 0.09"}}, "run_times": ["a search for a fragment's poses with the learned potential PET-MAD (105 atoms): 910 s on 16 vCPUs (AMD EPYC).", "a search for a step's saddles with the learned potential PET-MAD (105 atoms): 830 s on 16 vCPUs (AMD EPYC).", "rev-vdW-DF2 search for a saddle and its ends in our DFT code, with the learned potential PET-MAD choosing the steps, 2 runs (105 atoms): 1,203 to 1,434 s each on 16 vCPUs (AMD EPYC).", "rev-vdW-DF2 relaxation of a slab in our DFT code (96 atoms): 58 s on 16 vCPUs (AMD EPYC).", "rev-vdW-DF2 single point on a slab in our DFT code, with a search for lower electronic states, 3 runs (96 to 105 atoms): 30 to 709 s each on 16 vCPUs (AMD EPYC).", "r²SCAN+rVV10 single point on a slab in our DFT code, with a search for lower electronic states, 2 runs (96 to 105 atoms): 206 to 388 s each on 16 vCPUs (AMD EPYC).", "optB88-vdW single point on a slab in our DFT code, with a search for lower electronic states, 2 runs (96 to 105 atoms): 52 to 111 s each on 16 vCPUs (AMD EPYC).", "RPBE single point on a slab in our DFT code, with a search for lower electronic states, 2 runs (96 to 105 atoms): 39 to 99 s each on 16 vCPUs (AMD EPYC).", "searches for saddles and their ends with a learned potential, and not DFT (105 atoms): 16 s on one shared H100.", "rev-vdW-DF2 force constants of an adsorbate by finite differences in our DFT code, 2 runs (105 atoms): 800 to 1,031 s each on 16 vCPUs (AMD EPYC)."]}